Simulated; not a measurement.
{"formula": "Hf4NiSi", "space_group": "I422", "property": "optical response and colour of a metal", "method": {"name": "r²SCAN", "program": "dft", "known_error": "In our tests on 21 metals, its reflectance near 633 nm missed the measured one by 4 percentage points in the median, but by 19 to 28 in copper, TiN and AuAl₂, and in an earlier test by 38 in VN."}, "notes": ["The spectrum is that of independent particles, without local fields or spin–orbit coupling. The free electrons' damping isn't calculated, but taken as 0.1 eV. The transitions between bands are smeared by 0.1 eV, and their lifetimes, which would smooth peaks and dips, are left out.", "A reflectance is a flat surface's at normal incidence, and the colour is that of its mirror reflection in daylight. They and ε are means over polarisations. The film is free-standing and has that mean ε, and the sunlight is AM1.5G. The sphere is far smaller than the wavelength, and a value for a range is a mean over photon energy. The dip is the lowest clear local minimum from 390 to 750 nm, and its place is only rough.", "The lowest plasmon is taken as the first energy at which ε₁ rises through zero with an ε₂ under 2, or under 5 if that zero is sharp. The strongest peak of energy loss can lie far higher. Over 8 eV ε₁ often grazes zero, so the plasmon can be many eV wide, and another zero could have counted. Its energy hasn't been tested against measurement."], "caution": "The crystal's structure or ground state is in some doubt; see the notes after the results.", "values": {"unscreened_plasma_energy_of_free_electrons_eV": 3.02, "least_unscreened_plasma_energy_over_polarisations_eV": 2.66, "polarisation_of_plasmon_and_onset": "along c", "lowest_plasmon_eV": 17.3, "interband_onset_eV": null, "reflectance_percent": {"450 nm": 48, "550 nm": 49, "633 nm": 60, "650 nm": 60}, "permittivity_at_633_nm": {"ε1": -6.5, "ε2": 16}, "dip_in_reflectance": {"wavelength_nm": 520, "reflectance_percent": 45}, "interband_ε2": {"0.5 eV": 78, "0.75 eV": 67, "1 eV": 47, "1.25 eV": 38, "1.5 eV": 31, "2 eV": 15, "3 eV": 13, "5 eV": 7.9}, "plasmonic_quality_−ε1/ε2_at_633_nm": 0.4, "colour_CIELAB": {"L*": 76, "a*": 8, "b*": 3, "C*": 9}, "sunlight_absorbed_by_an_opaque_piece_percent": 40, "daylight_through_a_10_nm_film_percent": 33, "width_of_hyperbolic_range_eV": 0.0, "absorption_of_a_small_sphere_in_water_um2_per_um3": {"400 to 700 nm": 18, "700 to 1350 nm": 4.4}, "mean_interband_ε2_from_800_to_2500_nm": 51}, "structure": {"cell": {"a": 6.413, "c": 5.326}, "sites": [["Hf", "8j", 0.1613, 0.6613, 0.25], ["Ni", "2a", 0, 0, 0], ["Si", "2b", 0, 0, 0.5]], "relaxed_in": "r²SCAN", "starting_structure": "a calculated one from the Alexandria database"}, "ground_state": {"method": "r²SCAN", "program": "dft", "energy_above_hull_meV_per_atom": 54, "magnetic_order": "none"}, "notes_on_the_results": {"notes": ["The free electrons' plasma energy is 3.02 eV (2.7 across c and 3.6 along c). The plasmon is given for light polarised along c, where the crystal conducts best. That polarisation's ε₁ first rises through zero at 2.39 eV, but with an ε₂ of 11 that is too damped to count as a plasmon. The lowest zero that is sharp, or has little loss, is the plasmon at 17.30 eV.", "Up to 8 eV, the mean ε₂ of the transitions between bands has a local peak of 8.9 at 7.0 eV. For light polarised along c, the ε₂ of the transitions between bands is already over 1 at 0.3 eV, the lowest energy that is looked at, so no onset is given. A clear window, in which it stays under 1 just above the plasmon, is looked for only where the plasmon lies under 5 eV.", "The absorption of a small sphere of it in water has no strong, clear peak between 0.5 and 5 eV, but rises to 52 μm² per μm³ by 5 eV. The sphere's plasmon needs ε₁ near −3.5 and a small ε₂.", "From 6.44 eV to 7.06 eV, ε₁ is negative for one polarisation and positive for another, and that is the widest of several such stretches. But to count as hyperbolic it has to be larger in size than ε₂ in both, and no such range is 0.05 eV wide. Within that stretch it comes nearest at 6.92 eV, where ε is 1.3 + 8.5i across c and −1.4 + 9.2i along c.", "The remaining notes are on the crystal's structure and ground state.", "Another structure of this formula, one from Alexandria in space group P4/mcc, lies 14 meV per atom below the crystal."]}, "run_times": {"this_property": ["r²SCAN single point with independent-particle optics (6 atoms, 8×8×8 k-mesh, 123 bands, k·p interpolation between the k-points): 87 s on 4 vCPUs (Intel Xeon)."]}}